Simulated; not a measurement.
{"formula": "Zr2RuAl3", "space_group": "R-3m", "property": "Bader charges", "method": {"name": "r²SCAN, with Bader's analysis of the density", "program": "our DFT code", "known_error": "In our tests on over 100 crystals, our DFT code's and VASP's mean charges of an element differed by 0.01 e in the median, and by about 0.3 e at most, in perchlorates, where our DFT code's match a calculation with all the electrons."}, "notes": ["A Bader charge is not an oxidation state: in a salt it's usually smaller, and in an alloy it also counts how the atoms share the space.", "Our own script averages the atoms' charges, and gives any maximum of the density on a bond between two like atoms of a non-metal or metalloid to those atoms.", "Electrons between the atoms, as in an electride, count as an atom's unless the density has a maximum there."], "caution": "The crystal's structure or ground state is in some doubt; see the notes after the results.", "values": {"mean_charges_e": {"Zr": 1.22, "Ru": -3.56, "Al": 0.37}, "mean_basin_volumes_Å3": {"Zr": 16.0, "Ru": 30.2, "Al": 13.4}}, "structure": {"cell": {"a": 5.276, "c": 12.753}, "sites": [["Zr", "6c", 0, 0, 0.3712], ["Ru", "3a", 0, 0, 0], ["Al", "9d", 0.5, 0, 0.5]], "relaxed_in": "r²SCAN", "starting_structure": "a calculated one from the Alexandria database"}, "ground_state": {"method": "r²SCAN", "program": "our DFT code", "energy_above_hull_meV_per_atom": 24, "magnetic_order": "none", "kind_of_order_is_decided_in_this_method": false}, "notes_on_the_results": {"notes": ["The remaining notes are on the crystal's structure and ground state.", "Another structure of this formula, one from OQMD in space group P6_3/mmc, lies 20 meV per atom below the crystal.", "The magnetic order is undecided, since the lowest states are too close to rank with confidence."]}, "run_times": {"this_property": ["Our DFT code, r²SCAN single point with Bader charges (6 atoms, 1,024 k-points): 34 s on 4 vCPUs (AMD EPYC)."]}}